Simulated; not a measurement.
{"formula": "Cu2Cd3Cl8", "space_group": "C2/m", "property": "relaxed structure and formation energy", "method": {"name": "r²SCAN+rVV10", "program": "dft", "known_error": "On layered crystals in our tests, it missed measured formation enthalpies by 0.08 eV per atom and volumes by 1.9% on average. Its competing phases and elements may have used any of our builds. Put on one zero, their energies agreed within 0.13 meV per atom in nine of ten, but about one magnetic run in fifty ended in another state."}, "notes": ["A learned potential took the relaxation's first steps, and DFT finished it. No distortion of lower symmetry was looked for, except any that an order of spins or orbitals brings, so the crystal may be unstable against one.", "The hull is built from a list of measured and predicted phases of these elements, in the same method. Most of those were relaxed by a learned potential and then loosely by DFT, which in a few left the potential's cell as it was.", "In our tests the cohesive energies of 22 transition metals missed by 0.4 eV per atom on average, and a compound carries its elements' errors in proportion.", "A label such as Cd1 counts that element's sites, in the structure's order.", "The formation energy is relative to fcc Cu, hcp Cd and Cl₂ molecules.", "Our list of phases has no other structure of this formula, so none was compared.", "r²SCAN binds monovalent Cu in halides too weakly against divalent Cu and the metal, by 0.3 to 0.5 eV for each Cu atom in our tests against measurement. So it makes the real CuCl, CuBr and CuI unstable, and halides with less Cu too stable.", "r²SCAN+rVV10 puts Cu's and Ag's filled d levels too high, so such a compound's gap is typically 1 to 2 eV too narrow, and can close."], "structure": {"cell": {"a": 12.49, "b": 7.635, "c": 6.601, "beta": 110.73}, "sites": [["Cu", "4i", 0.3863, 0, 0.923], ["Cd", "2a", 0, 0, 0], ["Cd", "4h", 0, 0.2542, 0.5], ["Cl", "4i", 0.1248, 0, 0.7488], ["Cl", "4i", 0.3726, 0, 0.2542], ["Cl", "8j", 0.1251, 0.245, 0.2539]], "relaxed_in": "r²SCAN+rVV10", "before_relaxation": {"source": "a calculated one from the Alexandria database", "space_group": "C2/m", "cell": {"a": 13.745, "b": 7.73, "c": 6.7, "beta": 109.26}, "sites": [["Cu", "4i", 0.3964, 0, 0.9309], ["Cd", "2a", 0, 0, 0], ["Cd", "4h", 0, 0.2546, 0.5], ["Cl", "4i", 0.1112, 0, 0.7426], ["Cl", "4i", 0.3823, 0, 0.2589], ["Cl", "8j", 0.116, 0.248, 0.2477]]}}, "values": {"formation_energy_eV_per_atom": -1.172, "energy_above_hull_meV_per_atom": 12, "cohesive_energy_eV_per_atom": 2.92, "band_gap_eV": 1.86, "gap_is_direct": false, "least_direct_gap_eV": 1.88, "density_g_per_cm3": 4.22, "volume_Å3_per_atom": 22.64, "magnetic_order": "none", "dimensions_of_bonding": 2, "is_polar": false, "nearest_neighbours_Å": {"Cu–Cl": 2.25, "Cd–Cl": 2.62}, "neighbours": {"Cu": "4 Cl (3 at 2.25 and 1 at 3.05 Å) and 1 Cu at 2.66 Å [CuCl₃ trigonal plane; 3 more Cl at 3.58 to 3.60 Å]", "Cd1": "6 Cl (4 at 2.63 and 2 at 2.65 Å) [CdCl₆ octahedron]", "Cd2": "6 Cl (4 at 2.62 and 2 at 2.66 Å) [CdCl₆ octahedron, angles 86 to 93°]", "Cl1": "3 Cd (1 at 2.65 and 2 at 2.66 Å) and 1 Cu at 3.05 Å", "Cl2": "1 Cu at 2.25 Å and 2 Cd at 2.62 Å", "Cl3": "1 Cu at 2.25 Å and 2 Cd at 2.62 and 2.63 Å"}, "shortest_distances_of_other_pairs_Å": {"Cd–Cd": 3.75}, "lowest_mixture_of_other_formulas": [{"formula": "CdCl2", "space_group": "R-3m", "share_of_atoms": 0.692, "formation_energy_eV_per_atom": -1.429, "structure_is_from": "the Materials Project"}, {"formula": "Cu3Cl4", "space_group": "I-42m", "share_of_atoms": 0.269, "formation_energy_eV_per_atom": -0.725, "structure_is_from": "OQMD"}, {"formula": "Cu", "share_of_atoms": 0.038}], "energy_above_that_mixture_meV_per_atom": 12}, "notes_on_the_results": {"notes": ["Through its 4 Cl, Cu shares corners with 9 Cd. Through its 6 Cl, each Cd shares edges with 4 Cd, and corners with 6 Cu.", "The strongest bonds, judged by their lengths, form layers, and the shortest contact between those is Cu–Cl at 3.05 Å.", "No moments survive from a start with parallel spins.", "The band gap is indirect, from the zone-boundary point k = (1, 0, 0) to Γ. The least direct gap lies at Γ. Here k is in the reciprocal axes of the conventional cell."]}, "run_times": {"relaxation_and_ground_state": ["The learned potential PET-MAD, first guess at the structure, which DFT may not use (13 atoms): 13 s on 4 vCPUs (Intel Xeon).", "r²SCAN+rVV10 single point (13 atoms, 32 k-points, spin-polarised): 14 s on 4 vCPUs (AMD EPYC).", "r²SCAN+rVV10 relaxation, 2 runs (13 atoms): 8 s (32 k-points, 6 steps) and 33 s (144 k-points, 2 steps) on 16 vCPUs.", "r²SCAN+rVV10 single point with band energies (13 atoms, 32 k-points, bands at 75 k-points): 8 s on 16 vCPUs (Intel Xeon).", "r²SCAN+rVV10 single point with band energies (13 atoms, 32 k-points, bands at 10 k-points): 15 s on 4 vCPUs (Intel Xeon).", "Together these used 16 vCPU-minutes."]}}